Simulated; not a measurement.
{"formula": "Mg6MnS8", "space_group": "Fm-3m", "property": "refractive index and optical absorption", "method": {"name": "r²SCAN by independent particles, moved to HSE06's gap, without excitons, local fields, phonons or spin–orbit coupling", "program": "dft", "known_error": "We have no test on magnets, and in our tests on 54 other crystals with direct gaps over 1.2 eV, it missed the refractive index measured below the gap by 3% on average."}, "notes": ["In a magnet one shift for all transitions is crude, and those within an ion's own shell, which colour many such crystals, are missing. Its magnetic order, with its orbitals, has less symmetry than the given structure, and so adds to any difference between polarisations. Domains, or warmth, would average that part out.", "The onsets share the error of HSE06's gap. In our tests on 44 magnetic insulators of 3d metals, HSE06 missed the measured gap, mostly an edge of absorption, by 0.7 eV on average, and was usually too wide.", "The remaining notes are on the crystal's structure and ground state.", "r²SCAN can choose the wrong magnetic order, or give one to a crystal that really has none."], "caution": "Some of these results are doubtful; see the notes after them.", "structure": {"cell": {"a": 10.321}, "sites": [["Mg", "24d", 0, 0.25, 0.25], ["Mn", "4a", 0, 0, 0], ["S", "8c", 0.25, 0.25, 0.25], ["S", "24e", 0.2322, 0, 0]], "relaxed_in": "r²SCAN", "starting_structure": "a calculated one, made by putting other elements into a structure from the Materials Project or the Crystallography Open Database and relaxing it with the learned potential PET-OMat"}, "values": {"refractive_index_at_long_wavelengths": 2.5, "electronic_permittivity": 6.25, "refractive_index_at_589_nm": 3.02, "abbe_number": null, "onset_of_direct_absorption_at_1_per_μm_eV": 1.81, "onset_above_band_gap_eV": 0.47, "onset_of_direct_absorption_at_10_per_μm_eV": 2.05, "direct_absorption_at_589_nm_per_μm": 15, "efficiency_of_an_ideal_solar_cell_0.5_μm_thick_by_direct_absorption_percent": 19.6}, "ground_state": {"method": "r²SCAN", "program": "dft", "energy_above_hull_meV_per_atom": 14, "magnetic_order": "antiferromagnetic"}, "notes_on_the_results": {"notes": ["Every transition is moved up by 0.42 eV, which makes the least direct gap 1.65 eV, as in HSE06. The band gap in HSE06 is 1.34 eV, and without phonons nothing is absorbed between the two.", "The transition across r²SCAN's least direct gap is weak: its Kane energy 2|p|²/m is 0.07 eV, as a mean over polarisations. That is summed over the 3 transitions within about 0.03 eV of the lowest. The first transition at that point whose mean Kane energy is 1 eV or more lies 1.82 eV higher.", "Some polarisation reaches 1 per μm at 1.74 eV, and at 1.84 eV all of them do, a spread of 0.10 eV.", "Up to 9 eV, the mean ε₂, smoothed, has peaks of 3.5 at 2.2 eV, 4.1 at 2.9 eV, 3.8 at 3.9 eV and 11 at 7.4 eV.", "Light of 589 nm lies above the direct gap, so the index there is the real part of a complex one, which we haven't tested and which can change fast with the wavelength. The mean index doesn't rise from 656 nm to 486, where it is 3.00 and 2.79, so it has no Abbe number.", "Sunlight (AM1.5G) offers 35.0 mA/cm² above the band gap of 1.34 eV, of which a film 500 nm thick on a mirror, with no reflection at its front, absorbs 20.7 by direct transitions. With only the radiative loss of a perfect absorber with that gap, a film's efficiency would be 19.6%. With so indirect a gap a real film also absorbs with a phonon's help, as silicon does, and could be far more efficient.", "The order of its spins splits polarisations that the given structure makes alike, so the spread of the onsets is unsure, and the birefringence may owe something to that order.", "The remaining notes are on the crystal's structure and ground state.", "Without a U, the gap in r²SCAN of a compound with moments on an open d shell can be several times too narrow."]}, "run_times": {"this_property": ["HSE06 single point with band energies (30 atoms, 18 k-points, bands at 4 k-points, spin-polarised): 68 s on 16 vCPUs (AMD EPYC).", "PBEsol+U single point, 6 runs (30 atoms, 4 k-points, spin-polarised): 12 to 20 s each on 4 vCPUs (AMD EPYC), summing to 93 s.", "PBEsol+U search for the lowest filling of the orbitals (30 atoms, 4 k-points, spin-polarised, light settings): 8 s on 4 vCPUs (AMD EPYC).", "HSE06 single point with band energies (30 atoms, 18 k-points, bands at 4 k-points, spin-polarised): 6.5 min on 32 vCPUs (AMD EPYC).", "r²SCAN single point with independent-particle optics, 2 runs (30 atoms, 108 k-points, spin-polarised): 36 s (1 k-point for the optics, 51 empty bands) and 13 min (118 empty bands) on 16 vCPUs (AMD EPYC).", "Together these used 7.5 vCPU-hours."]}}